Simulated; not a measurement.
{"formula": "ZnCr2O4", "space_group": "Fd-3m", "property": "the elastic constants, and the bulk, shear and Young's moduli", "method": {"name": "small strains, starting from the crystal as relaxed in MS2", "program": "VASP 6.6.1", "run_in": "MS2", "as_run": ["VASP strained the relaxed crystal, in MS2."], "in_general": "The cell is strained slightly along each independent direction, its atoms are relaxed, and the elastic constants are read from the stresses, in the ground state's own method and magnetic order. The moduli are Hill's means for a dense polycrystal at 0 K. They say how a perfect crystal gives at first, and nothing of when it yields or breaks. Our DFT code, VASP or ABINIT gives the forces and stresses, and our own scripts fit the constants to them. Outside our DFT code they also relax the atoms, and they correct VASP's stress for its cutoff."}, "notes": ["VASP strained the relaxed crystal, in MS2."], "values": {"bulk_modulus_in_GPa": 201, "shear_modulus_in_GPa": 73, "Young's_modulus_in_GPa": 196}, "structure": {"origin_choice": 2, "cell": {"a": 8.312}, "sites": [["Zn", "8a", 0.125, 0.125, 0.125], ["Cr", "16d", 0.5, 0.5, 0.5], ["O", "32e", 0.2611, 0.2611, 0.2611]], "relaxed_in": "MS2", "starting_structure": "a measured one from the Crystallography Open Database"}, "notes_on_the_results": {"notes": ["Elastic constants in GPa (atoms relaxed under strains of about 1%, averaged over magnetic domains): C₁₁ = 276, C₁₂ = 163, C₄₄ = 87.3.", "A polycrystal, by Hill's mean: bulk modulus 201 GPa, shear modulus 73.5 GPa, Young's modulus 196 GPa, Poisson's ratio 0.34."]}, "run_times": {"this_calculation": ["The learned potential PET-OMat, finite-difference Hessian to precondition DFT's relaxation, 5 runs (28 atoms): 10 to 14 s each on 4 vCPUs (AMD EPYC), summing to 59 s.", "VASP, MS2 relaxation in a fixed cell for the elastic constants, 2 runs (28 atoms, 64 k-points, spin-polarised): 39 min (6 steps) and 51 min (4 steps) on 32 vCPUs.", "VASP, MS2 relaxation in a fixed cell for the elastic constants, 3 runs (28 atoms, 64 k-points, spin-polarised): from 15 min (2 steps) to 1.8 h (8 steps) on 16 vCPUs (AMD EPYC), summing to 3.0 h.", "Together these used 96 vCPU-hours."]}}